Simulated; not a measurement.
{"material": "amorphous Zn₃₈In₃₃Sn₂₉ oxide", "family": "amorphous oxide semiconductors", "design": {"base": "Zn", "second": "In", "second_percent": 33, "third": "Sn", "third_percent": 29, "fourth": null, "fourth_percent": 0}, "nominal_atomic_percent": {"In": 13.44, "O": 59.27, "Sn": 11.81, "Zn": 15.48}, "method": "One cell of this glass, which learned potentials quenched from the melt and DFT then relaxed. One cell's values scatter about the glass's. Springs kept the hot anions from pairing. So fast a quench leaves more disorder than a real glass has, and the composition may really crystallise or unmix. VASP then calculated the cells in r²SCAN+rVV10 at one k-point, without spin. A cell counts as relaxed if no force is over 0.15 eV/Å. A learned potential proposes how the ions follow a strain or a field, and directions in which it slides are pinned. That can leave one cell's modulus a fifth too high. The moduli are Voigt's averages, an upper bound. Neighbours are counted within 1.32 times the cation's usual distance to its three nearest anions, and their means are over the cations. The mean bond length averages each kind of bond's median. The formation energy is from the elements' crystals and molecules, whose runs had their own cutoff and k-meshes, with no correction. The electrons' responses are plain r²SCAN's. ε∞ is from our DFT code, by perturbation theory on a 3×3×3 mesh, with the cells as VASP had relaxed them. The ions' part of κ is VASP's, with Born charges from a finite field at one k-point. The spectrum is VASP's, of independent electrons on a 3×3×3 mesh, with the empty bands raised by HSE06's shift. Tauc's line is fitted where α is 30,000 to 200,000 per cm, and no gap is given where it ends well below the cells' lowest transitions. The index is at 633 nm, from our DFT code's ε∞, with that spectrum's dispersion.", "check_against_measurements": {"summary": "Against measurements on dense films and bulk glasses of oxides and oxynitrides, this method's mean error, and its root-mean-square error in a change, were: density 1% low and 5% (45 cases); Young's modulus 18% low and 21% (29 cases); index 1% high and 3% (34 cases); dielectric constant κ 3% low and 37% (76 cases); Tauc gap 13% low and 23% (31 cases, and 1 with no value). Over amorphous materials of all sorts, they were 1% high and 2% for 50 bond lengths, and 1% high and 13% for 53 coordination numbers. No formation energy or thermal conductivity was compared. Those cases had ε∞ from VASP's finite field at one k-point, so the index and κ with our DFT code's ε∞ haven't been compared with measurements.", "properties": {"density": {"bar": "met", "least_change_taken_as_resolved": "12%"}, "Young's modulus": {"bar": "missed, with an error in a change of 21% (23% among films), against a bar of 11% and 64% for predicting no change", "least_change_taken_as_resolved": "26%"}, "refractive index": {"bar": "missed, with an error in a change of 4.1% among films, against a bar of 3.5% and 19% for predicting no change", "least_change_taken_as_resolved": "7%"}, "dielectric constant κ": {"bar": "missed, with an error in a change of 37% (45% among films), against a bar of 15% and 90% for predicting no change", "least_change_taken_as_resolved": "57%"}, "mean bond length": {"bar": "missed, with an error in a change of 2.7% among films, against a bar of 2% and 22% for predicting no change", "least_change_taken_as_resolved": "4%"}, "mean coordination number": {"bar": "missed, with an error in a change of 13% (15% among films), against a bar of 10% and 69% for predicting no change", "least_change_taken_as_resolved": "17%"}}}, "atoms_in_the_cell": {"In": 14, "O": 61, "Sn": 12, "Zn": 16}, "density_g_per_cm3": 6.611, "youngs_modulus_gpa": 114.384, "mean_coordination": 5.333, "mean_bond_length_angstrom": 2.089, "formation_energy_ev_per_atom": -1.716, "static_dielectric_constant": 15.792, "refractive_index": 2.189, "bulk_modulus_gpa": 113.104, "shear_modulus_gpa": 42.955, "electronic_dielectric_constant": 4.497, "hse06_gap_between_levels_at_gamma_ev": 2.221, "failures": [], "structure_from_the_learned_potential": {"cubic_cell_side_angstrom": 10.846, "positions_angstrom": {"In": [[7.689, 6.12, 2.893], [2.821, 3.165, 3.285], [9.311, 4.034, 0.736], [10.286, 8.748, 1.753], [0.074, 9.363, 9.671], [9.309, 10.618, 6.623], [10.824, 7.572, 6.769], [8.748, 4.222, 6.1], [3.93, 9.534, 10.518], [6.942, 9.184, 2.595], [1.138, 10.779, 4.231], [0.238, 2.038, 8.783], [4.553, 4.136, 8.69], [6.057, 3.379, 0.495]], "O": [[9.121, 9.377, 10.724], [4.371, 4.097, 6.686], [5.159, 1.905, 4.707], [7.296, 4.139, 2.035], [4.121, 0.366, 0.798], [9.093, 5.346, 9.94], [2.849, 8.521, 7.972], [7.704, 10.311, 5.147], [5.964, 6.697, 1.813], [4.602, 4.278, 3.62], [0.279, 3.675, 10.278], [1.882, 9.382, 5.47], [10.723, 10.711, 2.592], [4.006, 6.757, 5.848], [6.166, 4.832, 9.902], [5.423, 2.248, 9.463], [5.519, 9.072, 6.126], [5.644, 2.019, 2.04], [6.739, 7.599, 4.265], [6.461, 0.953, 7.259], [1.446, 1.426, 7.148], [3.941, 0.457, 6.552], [9.624, 5.49, 2.249], [6.949, 7.247, 9.823], [1.17, 9.012, 0.556], [10.448, 3.584, 7.492], [0.732, 7.485, 2.928], [7.223, 0.345, 9.91], [6.138, 9.37, 0.649], [7.119, 4.855, 4.728], [0.274, 9.826, 7.645], [3.033, 0.13, 9.18], [8.132, 9.154, 7.814], [10.282, 4.069, 4.679], [9.349, 6.006, 7.2], [9.516, 8.574, 5.572], [1.694, 5.417, 7.998], [1.757, 4.8, 2.498], [6.533, 6.766, 7.057], [5.302, 10.078, 3.659], [9.999, 2.365, 1.933], [8.065, 2.604, 10.574], [2.257, 2.466, 1.258], [4.279, 6.321, 8.873], [4.128, 4.833, 0.779], [7.402, 3.829, 7.649], [0.225, 7.4, 8.825], [7.987, 0.236, 2.036], [1.475, 6.114, 10.845], [3.68, 7.638, 0.202], [0.012, 0.682, 10.377], [2.865, 3.296, 9.579], [10.356, 1.001, 5.056], [1.081, 6.361, 5.341], [9.2, 1.241, 8.077], [2.222, 3.476, 5.264], [5.335, 9.312, 8.87], [2.657, 1.104, 3.609], [8.585, 8.015, 2.491], [3.484, 7.52, 3.09], [7.929, 2.263, 4.475]], "Sn": [[6.352, 3.199, 3.65], [5.33, 6.501, 10.756], [4.709, 7.79, 7.52], [7.442, 2.07, 8.645], [7.543, 8.277, 6.022], [2.245, 10.385, 7.308], [10.674, 5.262, 8.755], [9.167, 1.22, 3.352], [2.099, 4.298, 0.35], [7.308, 9.171, 9.703], [5.836, 0.19, 5.497], [0.244, 5.563, 3.587]], "Zn": [[2.57, 5.201, 6.279], [7.638, 5.739, 8.641], [5.563, 5.403, 5.798], [4.273, 0.587, 2.731], [0.685, 1.313, 1.256], [0.513, 2.794, 5.87], [2.276, 6.905, 9.194], [4.812, 8.132, 4.377], [3.664, 2.359, 6.045], [4.323, 5.855, 2.576], [8.923, 0.685, 0.185], [2.175, 7.715, 4.467], [6.215, 0.519, 0.787], [3.319, 1.662, 10.463], [2.098, 7.423, 1.407], [4.945, 0.454, 8.374]]}}, "structure_relaxed_by_dft": {"cubic_cell_side_angstrom": 10.828, "positions_angstrom": {"In": [[7.713, 6.141, 2.896], [2.845, 3.123, 3.229], [9.312, 4.051, 0.702], [10.351, 8.723, 1.693], [0.011, 9.372, 9.574], [9.238, 10.613, 6.578], [10.79, 7.559, 6.704], [8.677, 4.181, 6.029], [3.413, 9.465, 10.372], [7.177, 9.362, 2.819], [1.157, 10.684, 4.165], [0.241, 2.056, 8.736], [4.542, 4.134, 8.683], [6.077, 3.358, 0.515]], "O": [[9.155, 9.32, 10.753], [4.328, 4.101, 6.685], [5.209, 1.933, 4.778], [7.352, 4.058, 2.055], [4.068, 0.229, 0.713], [9.035, 5.361, 9.889], [2.802, 8.569, 8.077], [7.651, 10.282, 5.099], [6.001, 6.53, 1.82], [4.596, 4.231, 3.634], [0.271, 3.707, 10.211], [1.893, 9.344, 5.478], [10.806, 10.696, 2.49], [3.916, 6.778, 5.904], [6.133, 4.816, 9.894], [5.385, 2.218, 9.467], [5.514, 9.034, 6.175], [5.59, 1.967, 2.022], [6.785, 7.594, 4.305], [6.473, 0.869, 7.289], [1.43, 1.481, 7.081], [3.934, 0.453, 6.559], [9.626, 5.533, 2.183], [6.9, 7.228, 9.8], [1.318, 9.031, 0.372], [10.369, 3.584, 7.424], [0.799, 7.506, 2.869], [7.22, 0.342, 9.936], [6.386, 9.329, 0.861], [7.066, 4.87, 4.702], [0.247, 9.846, 7.573], [2.891, 0.237, 9.111], [8.098, 9.133, 7.869], [10.245, 4.076, 4.603], [9.244, 6.022, 7.086], [9.462, 8.591, 5.574], [1.607, 5.416, 7.917], [1.761, 4.776, 2.463], [6.441, 6.709, 7.091], [5.301, 10.07, 3.685], [10.144, 2.474, 1.927], [8.075, 2.618, 10.536], [2.296, 2.445, 1.219], [4.192, 6.332, 8.923], [4.109, 4.794, 0.786], [7.352, 3.791, 7.621], [0.152, 7.389, 8.766], [8.086, 0.391, 2.099], [1.518, 6.141, 0.0], [3.803, 7.701, 0.401], [10.798, 0.696, 10.322], [2.837, 3.309, 9.523], [10.391, 0.984, 5.009], [1.031, 6.343, 5.297], [9.186, 1.246, 8.029], [2.214, 3.471, 5.191], [5.243, 9.294, 8.993], [2.687, 1.064, 3.614], [8.695, 8.032, 2.599], [3.525, 7.453, 3.162], [7.978, 2.331, 4.531]], "Sn": [[6.352, 3.166, 3.644], [5.313, 6.499, 10.775], [4.667, 7.797, 7.579], [7.428, 2.043, 8.632], [7.527, 8.194, 6.115], [2.203, 10.423, 7.259], [10.569, 5.253, 8.657], [9.268, 1.406, 3.345], [2.092, 4.296, 0.324], [7.269, 9.145, 9.805], [5.792, 0.176, 5.523], [0.259, 5.575, 3.525]], "Zn": [[2.54, 5.149, 6.254], [7.553, 5.695, 8.612], [5.494, 5.398, 5.759], [4.21, 0.448, 2.638], [0.741, 1.272, 1.192], [0.503, 2.808, 5.807], [2.182, 6.86, 9.128], [4.892, 8.143, 4.325], [3.637, 2.357, 6.02], [4.341, 5.806, 2.59], [8.895, 0.705, 0.226], [2.309, 7.628, 4.602], [6.098, 0.416, 0.783], [3.379, 1.685, 10.435], [2.185, 7.365, 1.448], [4.937, 0.4, 8.426]]}}, "run_times": ["r²SCAN response to a field in our DFT code, 4 runs (103 atoms): 31 to 38 s each on one H100."]}